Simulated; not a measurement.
{"formula": "UCr4C4", "space_group": "I4/m", "property": "orbital make-up of the electronic states", "method": {"name": "r²SCAN, with Löwdin's projections of the states", "program": "our DFT code", "known_error": "In our tests on 61 crystals, our DFT code and VASP agreed within 0.05 eV on a centre and 1 point on a share nine times in ten, but another choice of orbitals often changes a share by 10 to 60% of itself, and typically moves a centre by 0.1 eV, or by 0.3 for an early metal's d and 0.7 for a metal's p."}, "notes": ["Our DFT code projects the states on free atoms' orbitals, made orthogonal by Löwdin's method, and our own script averages over energy, so counts and shares are approximate.", "A shell's centre is the mean energy of the middle 80% of its filled states, over all its element's atoms, and its marks are the means around their 10% and 90% points. Its count includes its share of the bonds, so a formally empty shell has one too.", "Energies are from the Fermi level, and states are counted down to −12 eV, or −17 for U 6d, Cr 3d and C 2p. A shell may have gaps between its marks, so its centre is a mean and needn't be a level. Weight in a distant band can pull a mark far out, and the centre too.", "In reality the 5f states of U are much changed by spin–orbit coupling and by correlation, which are left out, so their figures are only a rough guide.", "Densities of states are of both spins, and are converged to about 5%, except beside narrow peaks and in dips. Those at the Fermi level are averaged over about 0.1 eV, so beside a steep edge they take in its tail.", "The rest of the states lies in shells that aren't named, such as most elements' outer s, or in no orbital, as between the atoms. Most metals' empty p shells aren't projected on, so their neighbours' counts and shares take in part of that weight.", "The d shell of U is wide enough to take in part of the neighbours' states, so its weight in the filled states and at the Fermi level can be too high.", "The remaining notes are on the crystal's structure and ground state.", "A partly filled 5f shell has several states in r²SCAN, and a calculation can end in one that is up to 0.1 eV per atom above the lowest, with another gap and another ranking of the magnetic orders. In our tests, r²SCAN's volumes for metals with moments on uranium ran from 4% too small to 7% too large. In our tests against measurement, r²SCAN bound uranium's carbides too weakly, by 0.05 to 0.3 eV per atom, and most where they have least carbon.", "DFT can miss strong correlation in the 5f bands of uranium, so the real states at the Fermi level may be quite different.", "r²SCAN can give a metal moments that are too large, or that the real one lacks, and can choose the wrong order."], "caution": "The crystal's structure or ground state is in some doubt; see the notes after the results.", "values": {"filled_shells": {"U 6d": {"electrons_per_atom": 2.6, "centre_eV": null, "lower_mark_eV": null, "upper_mark_eV": -0.9}, "U 5f": {"electrons_per_atom": 2.9, "centre_eV": -1.09, "lower_mark_eV": -4.1, "upper_mark_eV": -0.2}, "Cr 3d": {"electrons_per_atom": 5.0, "centre_eV": -2.71, "lower_mark_eV": -6.7, "upper_mark_eV": -0.4}, "C 2p": {"electrons_per_atom": 3.1, "centre_eV": -4.2, "lower_mark_eV": -5.8, "upper_mark_eV": -2.4}}, "states_at_the_fermi_level_per_eV_per_atom": 0.37, "mean_states_per_eV_per_atom_in_ranges_from_the_fermi_level": {"−1.5 to 0 eV": 0.76, "−0.3 to 0 eV": 0.71, "0 to 0.3 eV": 0.51, "0 to 1.5 eV": 0.87}, "shares_at_the_fermi_level_percent": {"Cr 3d": 58, "U 5f": 29, "C 2p": 6, "U 6d": 4, "the rest": 3}, "states_at_the_fermi_level_per_eV_per_atom_of_its_element": {"U 6d": 0.13, "U 5f": 0.98, "Cr 3d": 0.49, "C 2p": 0.05}}, "structure": {"cell": {"a": 7.907, "c": 3.127}, "sites": [["U", "2a", 0, 0, 0], ["Cr", "8h", 0.1768, 0.3661, 0], ["C", "8h", 0.2607, 0.5973, 0]], "relaxed_in": "r²SCAN", "starting_structure": "a calculated one from the Materials Project"}, "ground_state": {"method": "r²SCAN", "program": "our DFT code", "energy_above_hull_meV_per_atom": 0, "magnetic_order": "antiferromagnetic"}, "notes_on_the_results": {"notes": ["Part of U 6d lies far down, among the s bands, which pull its lower mark down to −11.8 eV, and can pull its centre too, which comes out at −5.04 eV, so neither is given as a value.", "Within 1.5 eV of the Fermi level the density of states, per eV and atom and averaged over about 0.1 eV, is highest (1.31) at the upper end of that range. Within 1.5 eV of the Fermi level it is lowest (0.37) at the Fermi level.", "The remaining notes are on the crystal's structure and ground state.", "The ground state's moments on uranium are the spins alone, without the orbital moments that spin–orbit coupling brings. The real moments on uranium, and their order, may be quite different, and in many such metals they vanish.", "In its magnetic order, a distortion shifts atoms by up to 0.02 Å, which is averaged out in the structure that is given.", "Spin–orbit coupling takes the ground state's density of states at the Fermi level from 0.37 to 0.48 per eV per atom."]}, "run_times": {"this_property": ["Our DFT code, r²SCAN single point with density of states (18 atoms, 275 k-points, 1,701-point k-mesh for the density of states, spin-polarised): 89 s on 16 vCPUs (AMD EPYC)."]}}